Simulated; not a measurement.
{"formula": "Ca3Pt9GeB2", "space_group": "P-3m1", "property": "Bader charges", "method": {"name": "r²SCAN, with Bader's analysis of the density", "program": "our DFT code", "known_error": "In our tests on over 100 crystals, our DFT code's and VASP's mean charges of an element differed by 0.01 e in the median, and by about 0.3 e at most, in perchlorates, where our DFT code's match a calculation with all the electrons."}, "notes": ["Sites are numbered by element in the order of the structure's list, and are given only where an element's atoms differ by 0.05 e or more.", "A Bader charge is not an oxidation state: in a salt it's usually smaller, and in an alloy it also counts how the atoms share the space.", "Our own script averages the atoms' charges, and gives any maximum of the density on a bond between two like atoms of a non-metal or metalloid to those atoms.", "Electrons between the atoms, as in an electride, count as an atom's unless the density has a maximum there.", "The values leave out spin–orbit coupling."], "values": {"mean_charges_e": {"Ca": 1.44, "Pt": -0.6, "Ge": 0.48, "B": 0.28}, "charges_of_unlike_sites_e": {"Ca1": 1.38, "Ca2": 1.47, "Pt1": -0.41, "Pt2": -0.69}, "mean_basin_volumes_Å3": {"Ca": 12.4, "Pt": 21.5, "Ge": 14.2, "B": 5.6}}, "structure": {"cell": {"a": 5.722, "c": 9.029}, "sites": [["Ca", "1a", 0, 0, 0], ["Ca", "2d", "1/3", "2/3", 0.3956], ["Pt", "3e", 0.5, 0, 0], ["Pt", "6i", 0.1626, 0.8374, 0.7137], ["Ge", "1b", 0, 0, 0.5], ["B", "2d", "1/3", "2/3", 0.8488]], "relaxed_in": "r²SCAN", "starting_structure": "a calculated one from the Alexandria database"}, "ground_state": {"method": "r²SCAN", "program": "our DFT code", "energy_above_hull_meV_per_atom": 78, "magnetic_order": "none"}, "run_times": {"this_property": ["Our DFT code, r²SCAN single point with Bader charges (15 atoms, 450 k-points): 31 s on 16 vCPUs (Intel Xeon)."]}}